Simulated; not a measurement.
{"formula": "Sr3NiTa2O9", "space_group": "P-3m1", "property": "relaxed structure and formation energy", "method": {"name": "r²SCAN+U (U = 2.4 eV on Ni)", "program": "dft", "known_error": "On oxides and halides with a U in our tests, it missed measured formation enthalpies by 0.03 eV per atom and volumes by 1% on average. Its competing phases and elements may have used one too. Put on one zero, their energies agreed within 0.13 meV per atom in nine of ten, but about one magnetic run in fifty ended in another state."}, "notes": ["A learned potential took the relaxation's first steps, and DFT finished it. No distortion of lower symmetry was looked for, except any that an order of spins or orbitals brings, so the crystal may be unstable against one.", "The values with spin–orbit coupling rest on a further run, with no atom moved and the spins started along c. All the others leave it out.", "The hull is built from a list of measured and predicted phases of these elements, in the same method. Most of those were relaxed by a learned potential and then loosely by DFT, which in a few left the potential's cell as it was.", "The energies of the metals with a U, and of O₂, F₂ and Cl₂, each have a shift that is fitted to measured formation enthalpies.", "A label such as Sr1 counts that element's sites, in the structure's order.", "The formation energy is relative to fcc Sr (ferromagnetic in r²SCAN, unlike the real metal; the moments lower that metal by about 8 meV per Sr atom), Ni's fitted energy, bcc Ta and O₂'s fitted energy.", "Our list of phases has no other structure of this formula, so none was compared.", "Its gap is called direct or indirect in the zone of the magnetic cell, which is twice as large as the crystal's primitive cell and folds its bands.", "In our tests on oxides of divalent Mn or Ni, the gap in r²SCAN with a U was mostly too narrow, by up to 1.8 eV.", "r²SCAN+U can choose the wrong magnetic order, or give one to a crystal that really has none."], "values": {"formation_energy_eV_per_atom": -3.141, "energy_above_hull_meV_per_atom": 0, "band_gap_eV": 3.73, "gap_is_direct": false, "least_direct_gap_eV": 3.91, "density_g_per_cm3": 7.17, "volume_Å3_per_atom": 12.78, "magnetic_order": "antiferromagnetic", "kind_of_order_is_decided_in_this_method": true, "net_moment_μB_per_formula_unit": 0.0, "formation_energy_with_spin_orbit_eV_per_atom": -3.139, "band_gap_with_spin_orbit_eV": 3.63, "dimensions_of_bonding": 3, "is_polar": false, "nearest_neighbours_Å": {"Ta–O": 1.91, "Ni–O": 2.04, "Sr–O": 2.81}, "neighbours": {"Sr1": "12 O (6 at 2.81 and 6 at 2.82 Å) [SrO₁₂ cuboctahedron]", "Sr2": "12 O (3 at 2.81, 6 at 2.82 and 3 at 2.87 Å) [SrO₁₂ cuboctahedron]", "Ni": "6 O at 2.04 Å [NiO₆ octahedron]", "Ta": "6 O (3 at 1.91 and 3 at 2.05 Å) [TaO₆ octahedron, angles 87 to 93°]", "O1": "2 Ta at 2.05 Å (180° apart) and 4 Sr (2 at 2.82 and 2 at 2.87 Å)", "O2": "1 Ta at 1.91 Å, 1 Ni at 2.04 Å (Ta–O–Ni 177°) and 4 Sr (2 at 2.81 and 2 at 2.82 Å)"}, "shortest_distances_of_other_pairs_Å": {"Sr–Ta": 3.34, "Sr–Ni": 3.44, "Sr–Sr": 3.94, "Ni–Ta": 3.95}, "lowest_mixture_of_other_formulas": [{"formula": "Sr5Ta4O15", "space_group": "P-3c1", "share_of_atoms": 0.533, "formation_energy_eV_per_atom": -3.421, "structure_is_from": "the Materials Project"}, {"formula": "Sr4Ta2O9", "space_group": "P2_1/c", "share_of_atoms": 0.333, "formation_energy_eV_per_atom": -3.365, "structure_is_from": "Alexandria"}, {"formula": "NiO", "space_group": "Fm-3m", "share_of_atoms": 0.133, "formation_energy_eV_per_atom": -1.234, "structure_is_from": "the Materials Project"}], "energy_above_that_mixture_meV_per_atom": -30}, "structure": {"cell": {"a": 5.644, "c": 6.951}, "sites": [["Sr", "1a", 0, 0, 0], ["Sr", "2d", "1/3", "2/3", 0.3403], ["Ni", "1b", 0, 0, 0.5], ["Ta", "2d", "1/3", "2/3", 0.8214], ["O", "3e", 0.5, 0, 0], ["O", "6i", 0.169, 0.831, 0.6722]], "relaxed_in": "r²SCAN+U (U = 2.4 eV on Ni)", "before_relaxation": {"source": "a calculated one, made by putting other elements into a structure from the Materials Project or the Crystallography Open Database and relaxing it with the learned potential PET-OMat", "space_group": "P-3m1", "cell": {"a": 5.699, "c": 7.012}, "sites": [["Sr", "1a", 0, 0, 0], ["Sr", "2d", "1/3", "2/3", 0.3406], ["Ni", "1b", 0, 0, 0.5], ["Ta", "2d", "1/3", "2/3", 0.822], ["O", "3e", 0.5, 0, 0], ["O", "6i", 0.1692, 0.8308, 0.6723]]}}, "notes_on_the_results": {"notes": ["Through its 12 O, Sr1 shares faces with 6 Sr, 2 Ni and 6 Ta, and corners with 12 Sr. Through its 12 O, Sr2 shares faces with 6 Sr, 3 Ni and 5 Ta, and corners with 12 Sr. Through its 6 O, Ni shares faces with 8 Sr, and corners with 6 Ta. Through its 6 O, Ta shares faces with 8 Sr, and corners with 3 Ni and 3 Ta (Ta–O–Ta 180°).", "The relaxed crystal is itself among the listed phases, one from OQMD.", "Occupations of the d shells' natural orbitals, out of 1 for each spin, with U = 2.4 eV on Ni: Ni, majority 1.00 × 3, 0.99 × 2 and minority 0.99 × 3, 0.14 × 2."]}, "run_times": {"relaxation_and_ground_state": ["The learned potential PET-OMat, first guess at the structure, which DFT may not use (15 atoms): 6 s on 4 vCPUs (AMD EPYC).", "r²SCAN+U single point, 6 runs: from 8 s (15 atoms, 36 k-points, light settings) to 26 s (30 atoms, 24 k-points, spin-polarised, light settings) on 4 vCPUs (AMD EPYC), summing to 96 s.", "r²SCAN+U single point, 3 runs (spin-polarised): from 11 s (30 atoms, 24 k-points, light settings) to 31 s (30 atoms, 144 k-points) on 16 vCPUs (AMD EPYC), summing to 54 s.", "r²SCAN+U relaxation (15 atoms, 4×4×4 k-mesh, spin-polarised, 5 steps): 11 s on 16 vCPUs (AMD EPYC).", "r²SCAN+U single point with band energies, 3 runs (30 atoms, spin-polarised): from 17 s (18 k-points, bands at 13 k-points) to 77 s (144 k-points, bands at 68 k-points) on 16 vCPUs (AMD EPYC), summing to 2.4 min.", "r²SCAN+U+SOC single point with band energies (30 atoms, 18 k-points, bands at 13 k-points): 3.5 min on 16 vCPUs (AMD EPYC).", "Together these used 2.0 vCPU-hours."]}}